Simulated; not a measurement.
{"formula": "Rb2MoO2F4", "space_group": "Ama2", "property": "point defect", "of": {"defect": "interstitial Mo"}, "method": {"name": "r²SCAN supercell at one k-point, searched from several starting structures in PBEsol, corrected for its size, and set against HSE06's band edges", "program": "VASP 6.6.1, with our DFT code for the band edges and the permittivity, and pydefect 0.10.1 for the correction"}, "notes": ["Charges from +6 to −2 were calculated, in a supercell of 72 atoms whose images lie 10.4 Å apart. There, at one mean-value k-point, away from Γ, VASP relaxed 29 defect structures with PBEsol, and then, with r²SCAN, the best at each charge that the defect held. A relaxation stops, often at its first step in the second functional, once it is predicted to gain under 4 meV more in the first or 8 meV in the second, and that gain is counted. One that runs out of steps may have up to 50 meV left. The size correction (after Kumagai and Oba) uses a static permittivity of 6.1 to 7.8 by axis.", "Each charge's spin was chosen at a k-point that splits degenerate levels, and in PBEsol unless another came close there, so a higher one may be the true one. Only its likeliest places were calculated, so a lower one may have been missed. Only the nearest neighbours are listed, so longer bonds may be left out.", "The remaining notes are on the crystal's structure and ground state.", "In a wide-gap oxide of Ti, V, Nb, Ta, Mo or W, the gap in r²SCAN is typically 0 to 15% below the measured edge of absorption, by our tests."], "caution": "Some of these results are doubtful; see the notes after them.", "values": {"stable_charges": null, "transition_levels": null, "formation_energy_with_fermi_level_at_valence_band_top_eV": null, "formation_energy_with_fermi_level_in_mid_gap_eV": null}, "structure": {"cell": {"a": 7.06, "b": 14.106, "c": 6.044}, "sites": [["Rb", "4b", 0.25, 0.0475, 0], ["Rb", "4b", 0.25, 0.2282, 0.4877], ["Mo", "4b", 0.25, 0.385, 0.0106], ["O", "8c", 0.0619, 0.3839, 0.1918], ["F", "4b", 0.25, 0.018, 0.458], ["F", "4b", 0.25, 0.2475, 0.974], ["F", "8c", 0.0694, 0.378, 0.7449]], "relaxed_in": "r²SCAN", "starting_structure": "a calculated one from the Materials Project"}, "ground_state": {"method": "r²SCAN", "program": "our DFT code", "energy_above_hull_meV_per_atom": 0, "magnetic_order": "none"}, "notes_on_the_results": {"notes": ["The band edges are HSE06's, by our DFT code, 5.1 eV apart. Aligned by the mean electrostatic potential, HSE06's valence-band top lies 0.81 eV below r²SCAN's, and its conduction-band bottom 0.44 eV above r²SCAN's, whose gap is 3.86 eV with the supercell's settings. Unless it is said below, a deep level stays put while those edges move, so its depth changes by that edge's shift.", "The defect's levels aren't settled, since at a charge of +6, +5 and −2 a run didn't finish or didn't settle, and at a charge of +4 the whole cell rearranged. Started from the same rearrangement, the perfect supercell gains nothing that matters in PBEsol, so the rearrangement is the defect's own, and reaches too far for this cell.", "The study goes on without counting those runs of the defect, so none of the numbers below is settled. That leaves no calculated state at a charge of +6, +5 and −2, though one there may be stable. It may lie far lower, so any formation energy below may be far too high, and any charge beyond those that were calculated is a guess. As the Fermi level rises through the gap, the defect's charge goes from +3 to +2, then +1, then 0. (+3/+2) lies 2.14 eV above the valence-band top and 2.97 eV below the conduction-band bottom. (+2/+1) lies 2.21 eV above the valence-band top and 2.90 eV below the conduction-band bottom. (+1/0) lies 4.17 eV above the valence-band top and 0.94 eV below the conduction-band bottom.", "At a charge of +3, with one unpaired electron and 74% of the atoms' spin on one Mo, it has 2 O at 1.83 to 1.88 Å and 3 F at 1.91 to 2.14 Å, and one F atom has moved 1.8 Å towards it. At a charge of +2, with two unpaired electrons and 87% of the atoms' spin on two Mo, it has 2 O at 1.86 to 1.90 Å and 3 F at 2.00 to 2.22 Å, and one Rb atom has moved 0.9 Å away from it. At a charge of +1, with three unpaired electrons and 79% of the atoms' spin on one Mo, it has 2 O at 1.94 Å and 2 F at 2.13 Å, and 2 Rb atoms have moved 0.7 to 0.8 Å away from it. At a charge of 0, with two unpaired electrons and 73% of the atoms' spin on one Mo, it has 2 O at 1.96 Å, 2 F at 2.17 Å and 1 Mo at 2.38 Å, and one Rb atom has moved 0.9 Å away from it.", "Formation energy, not settled: 4.43 eV with the Fermi level in mid-gap (−2.48 eV at the valence-band top and 6.04 eV at the conduction-band bottom), under the conditions of growth that favour the defect most, with a chemical potential, counted from the element at 0 K, of −1.93 eV for Mo, in equilibrium with solid Rb₃Mo₂O₄F₅ (structure by analogy) and solid Rb₂MoOF₅ from Alexandria. Under the conditions that favour it least, it costs 4.96 eV more. Where the energy is below zero, the defect would form until it had moved the Fermi level.", "At a charge of +2 the defect can capture an electron from the conduction-band bottom, which frees 2.90 eV. Its luminescence isn't settled, since its levels aren't, so these numbers are only for information. The atoms then move, by 14.9 amu^½ Å in mass-weighted distance, and give 1.90 eV to phonons, so the emission peaks at 1.01 eV. Of that relaxation, 0.48 eV is the correction for the cell's size, mostly for the ions' polarisation beyond it. The motion and its forces are only those within the cell. By the forces that set off that motion, the phonons' mean energy is 23 meV, and so the Huang–Rhys factor is 84. That makes the band 0.49 eV wide at half its height in the cold, and 0.76 eV at 300 K. The two states' parabolas cross 0.13 eV up, which is the classical barrier to capture without light. Any error in HSE06's gap passes into these energies.", "At a charge of +6, +5, +4, +3 and −2 at least one starting structure didn't settle, or rearranged the whole cell, and is left out. Where Mo has a partly filled d or f shell, its levels are less sure, since r²SCAN misplaces such a shell.", "These further numbers aren't settled. Another state at a charge of +4 isn't counted, since the whole cell rearranged. If it is counted, then by r²SCAN's own states, at +4, +3, +2, +1 and 0, (+4/+3) lies 0.19 eV above the valence-band top.", "Another form of this crystal is 1 meV per atom lower, so this one may be unstable to a distortion that this supercell can't hold."], "on_the_method": {"known_error": "This sort of defect wasn't checked systematically, but donors' levels deeper than 0.1 eV were 0.4 eV from measured ones on average, and anion vacancies' 0.6 eV; formation energies were 0.5 eV off for Schottky and Frenkel pairs, nearly all in halides, and a like calculation of neutral oxygen vacancies was 0.8 eV off."}}, "run_times": {"this_property": ["Our DFT code, r²SCAN single point (18 atoms, 36 k-points): 19 s on 4 vCPUs (Intel Xeon).", "Our DFT code, HSE06 single point with band energies (18 atoms, 3×3×3 k-mesh, bands at 2 k-points): 37 s on 16 vCPUs (AMD EPYC).", "Our DFT code, r²SCAN single point with band energies (18 atoms, 72 k-points, bands at 4 k-points): 32 s on 4 vCPUs (Intel Xeon).", "Our DFT code, r²SCAN DFPT Γ-point phonons, permittivity and Born charges with their ground state (18 atoms, 36 k-points, further k-points of its own for the field's response): 31 s on 16 vCPUs (AMD EPYC).", "pydefect, finite-size charge corrections, 29 runs: 1 to 4 s each on 4 vCPUs, summing to 50 s.", "Its runs, timed or not, include those on the perfect crystal, and any on an element, but not those behind its hull of competing phases."]}}